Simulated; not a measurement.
{"formula": "Rb3Bi2ScS6", "space_group": "C2/m", "property": "relaxed structure and formation energy", "method": {"name": "r²SCAN+rVV10", "program": "dft"}, "notes": ["A learned potential took the relaxation's first steps, and DFT finished it. No distortion of lower symmetry was looked for, except any that an order of spins or orbitals brings, so the crystal may be unstable against one.", "The values with spin–orbit coupling rest on a further run, with no atom moved. All the others leave it out. In our tests on four compounds of Pb, formation energies lay 0.12 eV per atom below measured enthalpies on average without the coupling, and 0.03 below with it.", "The hull is built from a list of measured and predicted phases of these elements, in the same method. Most of those were relaxed by a learned potential and then loosely by DFT, which in a few left the potential's cell as it was.", "In our tests the cohesive energies of 22 transition metals missed by 0.4 eV per atom on average, and a compound carries its elements' errors in proportion.", "Without spin–orbit coupling, which lowers free atoms of Tl, Pb, Bi and Po, the cohesive energy is too high.", "A label such as Rb1 counts that element's sites, in the structure's order.", "Our list of phases has no other structure of this formula, so none was compared.", "Without spin–orbit coupling, the gap in r²SCAN+rVV10 of a compound of Pb, Bi or Po can be far wider than the real one, as it is in PbTe and Bi₂Te₃.", "With spin–orbit coupling a gap in r²SCAN+rVV10 is usually too narrow, so it needn't be nearer the real one than the gap without."], "values": {"formation_energy_eV_per_atom": -1.294, "energy_above_hull_meV_per_atom": 4, "cohesive_energy_eV_per_atom": 3.82, "band_gap_eV": 2.21, "gap_is_direct": false, "least_direct_gap_eV": 2.23, "density_g_per_cm3": 4.69, "volume_Å3_per_atom": 26.9, "magnetic_order": "none", "formation_energy_with_spin_orbit_eV_per_atom": -1.234, "band_gap_with_spin_orbit_eV": 1.68, "least_direct_gap_with_spin_orbit_eV": 1.7, "dimensions_of_bonding": 3, "is_polar": false, "nearest_neighbours_Å": {"Sc–S": 2.64, "Bi–S": 2.83, "Rb–S": 3.24}, "neighbours": {"Rb1": "6 S (4 at 3.24 and 2 at 3.38 Å) [RbS₆ octahedron, angles 72 to 108°]", "Rb2": "6 S (2 at 3.25, 2 at 3.27 and 2 at 3.35 Å) [RbS₆ octahedron, angles 71 to 106°]", "Bi": "6 S at 2.83 Å [BiS₆ octahedron, angles 81 to 95°]", "Sc": "6 S (4 at 2.64 and 2 at 2.65 Å) [ScS₆ octahedron]", "S1": "1 Sc at 2.65 Å, 2 Bi at 2.83 Å and 3 Rb (2 at 3.27 and 1 at 3.38 Å)", "S2": "1 Sc at 2.64 Å, 2 Bi at 2.83 Å and 3 Rb (1 at 3.24, 1 at 3.25 and 1 at 3.35 Å)"}, "shortest_distances_of_other_pairs_Å": {"Rb–Rb": 3.98}, "lowest_mixture_of_other_formulas": [{"formula": "RbBiS2", "space_group": "R-3m", "share_of_atoms": 0.667, "formation_energy_eV_per_atom": -0.934, "structure_is_from": "the Materials Project"}, {"formula": "RbScS2", "space_group": "R-3m", "share_of_atoms": 0.333, "formation_energy_eV_per_atom": -2.024}], "energy_above_that_mixture_meV_per_atom": 4}, "structure": {"cell": {"a": 7.015, "b": 12.144, "c": 7.932, "beta": 107.16}, "sites": [["Rb", "2a", 0, 0, 0], ["Rb", "4g", 0, 0.3275, 0], ["Bi", "4h", 0, 0.1661, 0.5], ["Sc", "2d", 0, 0.5, 0.5], ["S", "4i", 0.253, 0, 0.6967], ["S", "8j", 0.2211, 0.3436, 0.6942]], "relaxed_in": "r²SCAN+rVV10", "before_relaxation": {"source": "a calculated one from the Alexandria database", "space_group": "C2/m", "cell": {"a": 7.102, "b": 12.299, "c": 8.013, "beta": 107.19}, "sites": [["Rb", "2a", 0, 0, 0], ["Rb", "4g", 0, 0.3289, 0], ["Bi", "4h", 0, 0.1662, 0.5], ["Sc", "2d", 0, 0.5, 0.5], ["S", "4i", 0.2524, 0, 0.6939], ["S", "8j", 0.2203, 0.3438, 0.6924]]}}, "notes_on_the_results": {"notes": ["Through its 6 S, Bi shares edges with 3 Bi and 3 Sc. Through its 6 S, Sc shares edges with 6 Bi. That count leaves out Rb.", "The formation energy is relative to bcc Rb, rhombohedral Bi, hcp Sc (ferromagnetic in r²SCAN+rVV10, unlike the real metal; the moments lower that metal by about 40 meV per Sc atom) and orthorhombic S₈.", "No moments survive from a start with parallel spins.", "The band gap is indirect, from the zone-boundary point k = (0, 1, 0.5) to the zone-boundary point k = (0, 0, 0.5). The least direct gap lies at the zone-boundary point k = (0, 0, 0.5). Here k is in the reciprocal axes of the conventional cell."], "on_the_method": {"known_error": "On compounds with a large volume per atom in our tests, it missed measured formation enthalpies by 0.06 eV per atom and volumes by 1.7% on average. Its competing phases and elements may have used any of our builds. Put on one zero, their energies agreed within 0.13 meV per atom in nine of ten, but about one magnetic run in fifty ended in another state."}}, "run_times": {"relaxation_and_ground_state": ["The learned potential PET-MAD, first guess at the structure, which DFT may not use (12 atoms): 11 s on 4 vCPUs (AMD EPYC).", "r²SCAN+rVV10 single point, 2 runs (12 atoms): 8 s (30 k-points, spin-polarised) and 12 s (3×3×3 k-mesh) on 4 vCPUs.", "r²SCAN+rVV10 single point (12 atoms, 135 k-points): 13 s on 16 vCPUs (Intel Xeon).", "r²SCAN+rVV10 relaxation (12 atoms, 30 k-points, 5 steps): 9 s on 16 vCPUs (Intel Xeon).", "r²SCAN+rVV10 single point with band energies, 2 runs (12 atoms, 30 k-points): 9 s (bands at 77 k-points) and 15 s (bands at 46 k-points) on 16 vCPUs (Intel Xeon).", "r²SCAN+rVV10 single point with band energies (12 atoms, 30 k-points, bands at 10 k-points): 7 s on 4 vCPUs (AMD EPYC).", "r²SCAN+rVV10+SOC single point with band energies, 2 runs (12 atoms, 3×3×3 k-mesh): 11 s (bands at 11 k-points) and 14 s (with a search for the band edges over many further k-points) on 16 vCPUs (Intel Xeon).", "Together these used 21 vCPU-minutes."]}}